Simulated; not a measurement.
{"formula": "C4H7N3O2S", "space_group": "P2/c", "property": "electric field gradients and quadrupole couplings", "method": {"name": "r²SCAN+rVV10", "program": "dft", "known_error": "In our tests on 74 crystals, 83 quadrupole couplings of various elements lay typically 10% from the measured ones, and within 25% four times in five, though small ones can be far off."}, "notes": ["The gradients are for atoms at rest. Vzz is the tensor's principal value of largest size. A coupling is the size of eQVzz/h, for the isotope's tabulated quadrupole moment Q (Stone, IAEA, INDC(NDS)-0833, 2021). A site's number counts its element's sites in the structure's order.", "Our tests had no ²H, and no ¹⁴N in a molecule. Where water or a CH₃, NH₃ or NH₄ group turns, a measured coupling is an average, and can be far smaller.", "The remaining notes are on the crystal's structure and ground state.", "In a crystal of molecules, the gap in r²SCAN+rVV10 was typically 35 to 45% narrower than by G₀W₀ in our tests."], "caution": "Some of these results are doubtful; see the notes after them.", "structure": {"cell": {"a": 11.351, "b": 3.812, "c": 14.647, "beta": 98.25}, "sites": [["C", "4g", 0.1471, 0.0617, 0.4291], ["C", "4g", 0.2483, 0.0837, 0.3852], ["C", "4g", 0.2515, 0.3702, 0.5615], ["C", "4g", 0.3514, 0.2482, 0.4289], ["H", "4g", 0.0333, 0.3633, 0.8058], ["H", "4g", 0.0662, 0.3286, 0.2293], ["H", "4g", 0.0801, 0.1821, 0.5495], ["H", "4g", 0.2475, 0.0341, 0.8179], ["H", "4g", 0.4235, 0.5053, 0.5492], ["H", "4g", 0.4279, 0.2763, 0.7256], ["H", "4g", 0.4782, 0.0355, 0.3035], ["O", "4g", 0.0496, 0.0816, 0.8968], ["O", "4g", 0.4474, 0.2885, 0.3961], ["N", "2e", 0, 0.4769, 0.25], ["N", "2f", 0.5, 0.8796, 0.25], ["N", "4g", 0.1536, 0.2142, 0.5163], ["N", "4g", 0.3476, 0.3801, 0.5172], ["S", "4g", 0.2555, 0.453, 0.1675]], "relaxed_in": "r²SCAN+rVV10", "starting_structure": "a measured one from the Crystallography Open Database"}, "values": {"sites": {"C1": {"Vzz_1e21_V_per_m2": -3.04, "asymmetry": 0.79}, "C2": {"Vzz_1e21_V_per_m2": -0.33, "asymmetry": 0.98}, "C3": {"Vzz_1e21_V_per_m2": 2.49, "asymmetry": 0.68}, "C4": {"Vzz_1e21_V_per_m2": -3.07, "asymmetry": 0.82}, "H1": {"Vzz_1e21_V_per_m2": 2.29, "asymmetry": 0.02, "isotope": "2H", "quadrupole_coupling_size_MHz": 0.158, "highest_NQR_line_MHz": 0.12}, "H2": {"Vzz_1e21_V_per_m2": 3.27, "asymmetry": 0.01, "isotope": "2H", "quadrupole_coupling_size_MHz": 0.226, "highest_NQR_line_MHz": 0.17}, "H3": {"Vzz_1e21_V_per_m2": 2.69, "asymmetry": 0.2, "isotope": "2H", "quadrupole_coupling_size_MHz": 0.186, "highest_NQR_line_MHz": 0.149}, "H4": {"Vzz_1e21_V_per_m2": 2.87, "asymmetry": 0.12, "isotope": "2H", "quadrupole_coupling_size_MHz": 0.199, "highest_NQR_line_MHz": 0.155}, "H5": {"Vzz_1e21_V_per_m2": 2.51, "asymmetry": 0.21, "isotope": "2H", "quadrupole_coupling_size_MHz": 0.173, "highest_NQR_line_MHz": 0.139}, "H6": {"Vzz_1e21_V_per_m2": 2.83, "asymmetry": 0.0, "isotope": "2H", "quadrupole_coupling_size_MHz": 0.196, "highest_NQR_line_MHz": 0.147}, "H7": {"Vzz_1e21_V_per_m2": 2.42, "asymmetry": 0.01, "isotope": "2H", "quadrupole_coupling_size_MHz": 0.167, "highest_NQR_line_MHz": 0.126}, "O1": {"Vzz_1e21_V_per_m2": 11.9, "asymmetry": 0.95, "isotope": "17O", "quadrupole_coupling_size_MHz": 7.37, "highest_NQR_line_MHz": 1.97}, "O2": {"Vzz_1e21_V_per_m2": -11.7, "asymmetry": 0.98, "isotope": "17O", "quadrupole_coupling_size_MHz": 7.26, "highest_NQR_line_MHz": 1.93}, "N1": {"Vzz_1e21_V_per_m2": -1.23, "asymmetry": 0.91, "Vzz_axis": "at 89° to the line to its nearest atom, an H", "isotope": "14N", "quadrupole_coupling_size_MHz": 0.609, "highest_NQR_line_MHz": 0.594}, "N2": {"Vzz_1e21_V_per_m2": 0.68, "asymmetry": 0.88, "Vzz_axis": "at 35° to the line to its nearest atom, an H", "isotope": "14N", "quadrupole_coupling_size_MHz": 0.338, "highest_NQR_line_MHz": 0.328}, "N3": {"Vzz_1e21_V_per_m2": -5.59, "asymmetry": 0.56, "Vzz_axis": "at 88° to the line to its nearest atom, an H", "isotope": "14N", "quadrupole_coupling_size_MHz": 2.76, "highest_NQR_line_MHz": 2.46}, "N4": {"Vzz_1e21_V_per_m2": -5.38, "asymmetry": 0.63, "Vzz_axis": "at 88° to the line to its nearest atom, an H", "isotope": "14N", "quadrupole_coupling_size_MHz": 2.66, "highest_NQR_line_MHz": 2.41}, "S": {"Vzz_1e21_V_per_m2": 21.5, "asymmetry": 0.56, "isotope": "33S", "quadrupole_coupling_size_MHz": 36.1, "highest_NQR_line_MHz": 19.0}}}, "ground_state": {"method": "r²SCAN+rVV10", "program": "dft", "energy_above_hull_meV_per_atom": 61, "magnetic_order": "none"}, "notes_on_the_results": {"notes": ["By Löwdin's projections, N1's p orbital along the axis of Vzz holds 1.44 electrons, and the two across it 1.40 each on average; N3's p orbital along the axis of Vzz holds 1.52 electrons, and the two across it 1.25 each on average; N4's p orbital along the axis of Vzz holds 1.53 electrons, and the two across it 1.25 each on average. These counts move charge from anions to cations, so they compare only between sites with like neighbours, and to about 0.03 electron. In our tests such counts followed large changes of a gradient, but not always those of about 10%.", "Where the asymmetry is near 1, Vzz's sign and axis say little."]}, "run_times": {"this_property": ["r²SCAN+rVV10 single point with electric field gradients (68 atoms, 72 k-points): 29 s on 16 vCPUs (Intel Xeon).", "r²SCAN+rVV10 single point (68 atoms, 72 k-points): 57 s on 16 vCPUs (Intel Xeon).", "Together these used 23 vCPU-minutes."]}}